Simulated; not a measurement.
{"formula": "Mg3P2", "space_group": "Ia-3", "property": "infrared spectrum", "method": {"name": "r²SCAN, from the harmonic vibrations at Γ and the Born charges", "program": "dft", "known_error": "In our tests of r²SCAN on 200 measured infrared and Raman lines of 41 crystals, half of the frequencies were within 1.6% and nine in ten within 7%, soft ones worst, but no intensity was compared with a measurement."}, "notes": ["By symmetry, the optical modes are 4Ag + 4Eg + 14Tg, seen in Raman spectra alone; 16Tu, seen in infrared spectra alone; and 5Au + 5Eu, seen in neither.", "Only a few kinds of bond are examined in naming a mode's motion, so it may also stretch others.", "The lines are at their harmonic, transverse frequencies. Stability away from Γ wasn't calculated. Intensities are areas, averaged over directions and for a mole of the formula as it's written. A relative one has the largest as 100, and is null where symmetry forbids the line. Only the main shares of the kinetic energy are given.", "The remaining notes are on the crystal's structure and ground state.", "The gap in r²SCAN is typically 20 to 30% too narrow, by our tests."], "values": {"infrared_active_lines": 16, "strongest_line_cm-1": 322, "its_intensity_km_per_mol": 2389, "total_intensity_km_per_mol": 2763, "highest_polar_longitudinal_frequency_cm-1": 412, "lines": [{"frequency_cm-1": 103, "symmetry": "Au", "relative_intensity": null, "raman_active": false, "kinetic_energy": "P 56%, Mg 44%"}, {"frequency_cm-1": 104, "symmetry": "Tu", "relative_intensity": 0, "raman_active": false, "kinetic_energy": "Mg 52%, P 48%"}, {"frequency_cm-1": 120, "symmetry": "Tg", "relative_intensity": null, "raman_active": true, "kinetic_energy": "Mg 51%, P 49%"}, {"frequency_cm-1": 127, "symmetry": "Eu", "relative_intensity": null, "raman_active": false, "kinetic_energy": "Mg 53%, P 47%"}, {"frequency_cm-1": 130, "symmetry": "Tg", "relative_intensity": null, "raman_active": true, "kinetic_energy": "Mg 53%, P 47%"}, {"frequency_cm-1": 132, "symmetry": "Tu", "relative_intensity": 0, "raman_active": false, "kinetic_energy": "Mg 61%, P 39%"}, {"frequency_cm-1": 149, "symmetry": "Tu", "relative_intensity": 0, "raman_active": false, "kinetic_energy": "Mg 72%, P 28%"}, {"frequency_cm-1": 160, "symmetry": "Tg", "relative_intensity": null, "raman_active": true, "kinetic_energy": "Mg 66%, P 34%"}, {"frequency_cm-1": 162, "symmetry": "Eg", "relative_intensity": null, "raman_active": true, "kinetic_energy": "Mg 68%, P 32%"}, {"frequency_cm-1": 164, "symmetry": "Ag", "relative_intensity": null, "raman_active": true, "kinetic_energy": "Mg 60%, P 40%"}, {"frequency_cm-1": 179, "symmetry": "Tu", "relative_intensity": 0, "raman_active": false, "kinetic_energy": "Mg 54%, P 46%"}, {"frequency_cm-1": 182, "symmetry": "Tu", "relative_intensity": 0, "raman_active": false, "kinetic_energy": "Mg 53%, P 47%"}, {"frequency_cm-1": 187, "symmetry": "Tg", "relative_intensity": null, "raman_active": true, "kinetic_energy": "Mg 89%"}, {"frequency_cm-1": 197, "symmetry": "Au", "relative_intensity": null, "raman_active": false, "kinetic_energy": "Mg 58%, P 42%"}, {"frequency_cm-1": 198, "symmetry": "Tg", "relative_intensity": null, "raman_active": true, "kinetic_energy": "Mg 93%"}, {"frequency_cm-1": 198, "symmetry": "Tu", "relative_intensity": 0, "raman_active": false, "kinetic_energy": "Mg 93%"}, {"frequency_cm-1": 200, "symmetry": "Eg", "relative_intensity": null, "raman_active": true, "kinetic_energy": "Mg 99%"}, {"frequency_cm-1": 201, "symmetry": "Eu", "relative_intensity": null, "raman_active": false, "kinetic_energy": "Mg 90%"}, {"frequency_cm-1": 203, "symmetry": "Ag", "relative_intensity": null, "raman_active": true, "kinetic_energy": "Mg 95%"}, {"frequency_cm-1": 219, "symmetry": "Tg", "relative_intensity": null, "raman_active": true, "kinetic_energy": "Mg 72%, P 28%"}, {"frequency_cm-1": 223, "symmetry": "Tu", "relative_intensity": 0, "raman_active": false, "kinetic_energy": "Mg 61%, P 39%"}, {"frequency_cm-1": 227, "symmetry": "Tg", "relative_intensity": null, "raman_active": true, "kinetic_energy": "Mg 79%, P 21%"}, {"frequency_cm-1": 233, "symmetry": "Au", "relative_intensity": null, "raman_active": false, "kinetic_energy": "Mg 76%, P 24%"}, {"frequency_cm-1": 239, "symmetry": "Tu", "relative_intensity": 3, "raman_active": false, "kinetic_energy": "Mg 73%, P 27%"}, {"frequency_cm-1": 252, "symmetry": "Eu", "relative_intensity": null, "raman_active": false, "kinetic_energy": "Mg 54%, P 46%"}, {"frequency_cm-1": 256, "symmetry": "Tg", "relative_intensity": null, "raman_active": true, "kinetic_energy": "Mg 81%, P 19%"}, {"frequency_cm-1": 260, "symmetry": "Tg", "relative_intensity": null, "raman_active": true, "kinetic_energy": "Mg 60%, P 40%"}, {"frequency_cm-1": 273, "symmetry": "Tu", "relative_intensity": 2, "raman_active": false, "kinetic_energy": "Mg 50%, P 50%", "motion": "stretches Mg–P"}, {"frequency_cm-1": 290, "symmetry": "Tu", "relative_intensity": 0, "raman_active": false, "kinetic_energy": "P 68%, Mg 32%", "motion": "stretches Mg–P"}, {"frequency_cm-1": 298, "symmetry": "Tu", "relative_intensity": 0, "raman_active": false, "kinetic_energy": "P 70%, Mg 30%", "motion": "stretches Mg–P"}, {"frequency_cm-1": 301, "symmetry": "Au", "relative_intensity": null, "raman_active": false, "kinetic_energy": "Mg 76%, P 24%", "motion": "stretches Mg–P"}, {"frequency_cm-1": 302, "symmetry": "Tg", "relative_intensity": null, "raman_active": true, "kinetic_energy": "P 56%, Mg 44%", "motion": "stretches Mg–P"}, {"frequency_cm-1": 310, "symmetry": "Tg", "relative_intensity": null, "raman_active": true, "kinetic_energy": "P 50%, Mg 50%", "motion": "stretches Mg–P"}, {"frequency_cm-1": 314, "symmetry": "Eg", "relative_intensity": null, "raman_active": true, "kinetic_energy": "P 64%, Mg 36%", "motion": "stretches Mg–P"}, {"frequency_cm-1": 316, "symmetry": "Tu", "relative_intensity": 5, "raman_active": false, "kinetic_energy": "P 71%, Mg 29%", "motion": "stretches Mg–P"}, {"frequency_cm-1": 322, "symmetry": "Tu", "relative_intensity": 100, "raman_active": false, "kinetic_energy": "P 53%, Mg 47%", "motion": "stretches Mg–P"}, {"frequency_cm-1": 323, "symmetry": "Eu", "relative_intensity": null, "raman_active": false, "kinetic_energy": "P 55%, Mg 45%", "motion": "stretches Mg–P"}, {"frequency_cm-1": 331, "symmetry": "Ag", "relative_intensity": null, "raman_active": true, "kinetic_energy": "Mg 55%, P 45%", "motion": "stretches Mg–P"}, {"frequency_cm-1": 334, "symmetry": "Tg", "relative_intensity": null, "raman_active": true, "kinetic_energy": "Mg 55%, P 45%", "motion": "stretches Mg–P"}, {"frequency_cm-1": 343, "symmetry": "Tu", "relative_intensity": 2, "raman_active": false, "kinetic_energy": "P 56%, Mg 44%", "motion": "stretches Mg–P"}, {"frequency_cm-1": 346, "symmetry": "Au", "relative_intensity": null, "raman_active": false, "kinetic_energy": "P 54%, Mg 46%", "motion": "stretches Mg–P"}, {"frequency_cm-1": 352, "symmetry": "Tu", "relative_intensity": 0, "raman_active": false, "kinetic_energy": "P 53%, Mg 47%", "motion": "stretches Mg–P"}, {"frequency_cm-1": 353, "symmetry": "Ag", "relative_intensity": null, "raman_active": true, "kinetic_energy": "Mg 90%", "motion": "stretches Mg–P"}, {"frequency_cm-1": 356, "symmetry": "Eg", "relative_intensity": null, "raman_active": true, "kinetic_energy": "Mg 97%"}, {"frequency_cm-1": 358, "symmetry": "Tg", "relative_intensity": null, "raman_active": true, "kinetic_energy": "P 53%, Mg 47%", "motion": "stretches Mg–P"}, {"frequency_cm-1": 376, "symmetry": "Tu", "relative_intensity": 0, "raman_active": false, "kinetic_energy": "P 51%, Mg 49%", "motion": "stretches Mg–P"}, {"frequency_cm-1": 381, "symmetry": "Eu", "relative_intensity": null, "raman_active": false, "kinetic_energy": "Mg 57%, P 43%", "motion": "stretches Mg–P"}, {"frequency_cm-1": 388, "symmetry": "Tg", "relative_intensity": null, "raman_active": true, "kinetic_energy": "Mg 57%, P 43%", "motion": "stretches Mg–P"}]}, "structure": {"cell": {"a": 12.011}, "sites": [["Mg", "48e", 0.1038, 0.1362, 0.6299], ["P", "8a", 0, 0, 0], ["P", "24d", 0.2737, 0, 0.25]], "relaxed_in": "r²SCAN", "starting_structure": "a measured one from the Crystallography Open Database"}, "ground_state": {"method": "r²SCAN", "program": "dft", "energy_above_hull_meV_per_atom": 0, "magnetic_order": "none"}, "notes_on_the_results": {"notes": ["The Born charges, as means over directions and each element's atoms, are 1.86 for Mg and −2.79 for P. A line's dipole needn't follow from the mean Born charges, since their principal values run from −3.17 to −2.17 for P. A flat surface's strongest phonon polariton, at which the permittivity is −1, lies at 401 cm⁻¹."]}, "run_times": {"this_property": ["r²SCAN DFPT Γ-point phonons, permittivity and Born charges with their ground state (40 atoms, 3×3×3 k-mesh, further k-points of its own for the field's response): 2.4 min on 16 vCPUs (AMD EPYC)."]}}